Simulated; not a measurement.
{"formula": "Rh8Ir", "space_group": "I4/mmm", "property": "electric field gradients and quadrupole couplings", "method": {"name": "r²SCAN", "program": "dft", "known_error": "These runs use's own PAW data, which differ from the ground state's."}, "notes": ["The gradients are for atoms at rest. Vzz is the tensor's principal value of largest size. A coupling is the size of eQVzz/h, for the isotope's tabulated quadrupole moment Q (Stone, IAEA, INDC(NDS)-0833, 2021). A site's number counts its element's sites in the structure's order.", "Spin–orbit coupling is left out, which can move the gradients at and beside Ir. In our tests it moved some heavy elements' by next to nothing, and Bi's in Bi₂Se₃ by over half."], "caution": "Some of these results are doubtful; see the notes after them.", "structure": {"cell": {"a": 8.07, "c": 3.806}, "sites": [["Rh", "8h", 0.3347, 0.3347, 0], ["Rh", "8i", 0.3327, 0, 0], ["Ir", "2a", 0, 0, 0]], "relaxed_in": "r²SCAN", "starting_structure": "a calculated one from the Open Quantum Materials Database"}, "values": {"sites": {"Rh1": {"Vzz_1e21_V_per_m2": 0.26, "asymmetry": 0.09}, "Rh2": {"Vzz_1e21_V_per_m2": -0.38, "asymmetry": 0.25}, "Ir": {"Vzz_1e21_V_per_m2": 0.5, "asymmetry": 0.0, "Vzz_axis": "along c", "isotope": "191Ir", "quadrupole_coupling_size_MHz": 9.89, "highest_NQR_line_MHz": 4.95}}}, "ground_state": {"method": "r²SCAN", "program": "dft", "energy_above_hull_meV_per_atom": 0, "magnetic_order": "none"}, "notes_on_the_results": {"notes": ["At Ir, a coarser mesh of k-points changes the gradient by 6%.", "By Löwdin's projections in the DFT code, Ir's d orbitals hold 7.79 electrons, and dxy + dx²−y² − (dxz + dyz)/2 − dz² is 0.00, with z along the axis of Vzz. These counts move charge from anions to cations, so they compare only between sites with like neighbours, and to about 0.03 electron. A positive imbalance makes Vzz more positive, but uneven p orbitals, which aren't counted, often outweigh it.", "The gradient at Ir is less sure than the known error says.", "At Rh1 and Rh2, a coarser mesh of k-points may change the gradient by up to a quarter, or by 0.04 × 10²¹ V/m² where it is small."]}, "run_times": {"this_property": ["r²SCAN single point with electric field gradients (9 atoms, 3,000 k-points): 89 s on 4 vCPUs (Intel Xeon).", "r²SCAN single point with electric field gradients on a coarser k-mesh as a check (9 atoms, 1,536 k-points): 70 s on 4 vCPUs (Intel Xeon).", "r²SCAN single point (9 atoms, 648 k-points): 25 s on 4 vCPUs (AMD EPYC).", "Together these used 12 vCPU-minutes."]}}